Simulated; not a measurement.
{"formula": "NaSr3IrO6", "space_group": "R-3c", "property": "orbital make-up of the electronic states", "method": {"name": "r²SCAN, with Löwdin's projections of the states", "program": "our DFT code", "known_error": "In our tests on 61 crystals, our DFT code and VASP agreed within 0.05 eV on a centre and 1 point on a share nine times in ten, but another choice of orbitals often changes a share by 10 to 60% of itself, and typically moves a centre by 0.1 eV, or by 0.3 for an early metal's d and 0.7 for a metal's p."}, "notes": ["Our DFT code projects the states on free atoms' orbitals, made orthogonal by Löwdin's method, and our own script averages over energy, so counts and shares are approximate.", "A shell's centre is the mean energy of the middle 80% of its filled states, over all its element's atoms, and its marks are the means around their 10% and 90% points. Its count includes its share of the bonds, so a formally empty shell has one too.", "What a shell has below the lowest energy that is counted, as in the 2s bands of N, O and F, is left out, so its count can be short.", "Energies are from the valence-band top, and states are counted down to −12 eV. A shell may have gaps between its marks, so its centre is a mean and needn't be a level. Weight in a distant band can pull a mark far out, and the centre too.", "The shares of the highest filled and the lowest empty state are means over any states that are degenerate with them. Those within 0.3 eV can differ, since a flatter band nearby can outweigh that state.", "The rest of the states lies in shells that aren't named, such as most elements' outer s, or in no orbital, as between the atoms. Most metals' empty p shells aren't projected on, so their neighbours' counts and shares take in part of that weight.", "The empty d shell of Sr is projected on for the shares, and not for the counts.", "The d shell of Sr is wide enough to take in part of the neighbours' states, so its weight in the filled states can be too high.", "These states are calculated without spin–orbit coupling, which would split Ir 5d.", "The remaining notes are on the crystal's structure and ground state.", "The magnetic orders were compared without spin–orbit coupling, which is strong on Ir, and can change which is lowest.", "r²SCAN can choose the wrong magnetic order, or give one to a crystal that really has none."], "caution": "The crystal's structure or ground state is in some doubt; see the notes after the results.", "structure": {"cell": {"a": 9.638, "c": 11.53}, "sites": [["Na", "6a", 0, 0, 0.25], ["Sr", "18e", 0.3581, 0, 0.25], ["Ir", "6b", 0, 0, 0], ["O", "36f", 0.0228, 0.1783, 0.3998]], "relaxed_in": "r²SCAN", "starting_structure": "a measured one from the Crystallography Open Database"}, "values": {"filled_shells": {"Ir 5d": {"electrons_per_atom": 6.4, "centre_eV": -4.54, "lower_mark_eV": -6.4, "upper_mark_eV": -0.4}, "O 2p": {"electrons_per_atom": 5.1, "centre_eV": -3.17, "lower_mark_eV": -5.8, "upper_mark_eV": -1.5}}, "shares_within_0.3_eV_of_the_valence_band_top_percent": {"Ir 5d": 50, "O 2p": 41, "Sr 4d": 6, "the rest": 3}, "shares_within_0.3_eV_of_the_conduction_band_bottom_percent": {"Ir 5d": 54, "O 2p": 37, "Sr 4d": 6, "the rest": 3}, "shares_of_the_highest_filled_state_percent": {"Ir 5d": 48, "O 2p": 45, "Sr 4d": 4, "the rest": 3}, "shares_of_the_lowest_empty_state_percent": {"Ir 5d": 55, "O 2p": 32, "Sr 4d": 8, "the rest": 4}}, "ground_state": {"method": "r²SCAN", "program": "our DFT code", "energy_above_hull_meV_per_atom": 0, "magnetic_order": "antiferromagnetic", "kind_of_order_is_decided_in_this_method": false}, "notes_on_the_results": {"notes": ["The remaining notes are on the crystal's structure and ground state.", "In its magnetic order, a distortion strains the crystal by up to 1.0% and shifts atoms by up to 0.05 Å, which is averaged out in the structure that is given.", "The ground state's band edges weren't searched for again with spin–orbit coupling, so its gap with that may be too wide.", "Without a U, the gap in r²SCAN of a compound with moments on an open d shell can be several times too narrow.", "By the formula's charges, its Ir has four 5d electrons, and in an octahedron spin–orbit coupling usually leaves such an ion with no moment (J = 0). So the real crystal may well have no moments on Ir, and no order of them. In our tests K₂OsBr₆ and Ba₂YIrO₆ kept their moments even with the coupling, though both are really non-magnetic (Warzanowski et al., doi:10.1103/PhysRevB.108.125120, 2023; and Hammerath et al., arXiv:1707.06027, 2017)."]}, "run_times": {"this_property": ["Our DFT code, r²SCAN single point with density of states, 2 runs (88 atoms, 45 k-points, 162-point k-mesh for the density of states, spin-polarised): 14 to 15 min each on 16 vCPUs (AMD EPYC).", "Of these, the runs added for the analysis of the shells (methods run: r²SCAN) used 3.7 vCPU-hours.", "Of these, the runs added for the analysis of the band edges (methods run: r²SCAN) used 4.0 vCPU-hours.", "A calculation may also rest on runs that weren't added for it."]}}